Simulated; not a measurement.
{"formula": "TiPdZn2", "space_group": "F-43m", "property": "orbital make-up of the electronic states", "method": {"name": "r²SCAN, with Löwdin's projections of the states", "program": "our DFT code", "known_error": "In our tests on 61 crystals, our DFT code and VASP agreed within 0.05 eV on a centre and 1 point on a share nine times in ten, but another choice of orbitals often changes a share by 10 to 60% of itself, and typically moves a centre by 0.1 eV, or by 0.3 for an early metal's d and 0.7 for a metal's p."}, "notes": ["Our DFT code projects the states on free atoms' orbitals, made orthogonal by Löwdin's method, and our own script averages over energy, so counts and shares are approximate.", "A shell's centre is the mean energy of the middle 80% of its filled states, over all its element's atoms, and its marks are the means around their 10% and 90% points. Its count includes its share of the bonds, so a formally empty shell has one too.", "In our tests against measurement (in arXiv:1505.05245 and arXiv:2007.11150), r²SCAN put the d states of Zn and Cd 1.6 to 3.2 eV too high.", "Energies are from the Fermi level, and states are counted down to −12 eV, or −17 for Ti 3d and Zn 3d. A shell may have gaps between its marks, so its centre is a mean and needn't be a level. Weight in a distant band can pull a mark far out, and the centre too.", "Densities of states are of both spins, and are converged to about 5%, except beside narrow peaks and in dips. Those at the Fermi level are averaged over about 0.1 eV, so beside a steep edge they take in its tail.", "The rest of the states lies in shells that aren't named, such as most elements' outer s, or in no orbital, as between the atoms. Most metals' empty p shells aren't projected on, so their neighbours' counts and shares take in part of that weight."], "caution": "The crystal's structure or ground state is in some doubt; see the notes after the results.", "structure": {"cell": {"a": 6.142}, "sites": [["Ti", "4a", 0, 0, 0], ["Pd", "4c", 0.25, 0.25, 0.25], ["Zn", "4b", 0.5, 0.5, 0.5], ["Zn", "4d", 0.75, 0.75, 0.75]], "relaxed_in": "r²SCAN", "starting_structure": "a calculated one from the Open Quantum Materials Database"}, "values": {"filled_shells": {"Ti 3d": {"electrons_per_atom": 3.2, "centre_eV": -1.67, "lower_mark_eV": -5.2, "upper_mark_eV": -0.2}, "Pd 4d": {"electrons_per_atom": 9.3, "centre_eV": -3.66, "lower_mark_eV": -5.2, "upper_mark_eV": -2.4}, "Zn 3d": {"electrons_per_atom": 10.0, "centre_eV": -7.43, "lower_mark_eV": -7.8, "upper_mark_eV": -6.9}}, "states_at_the_fermi_level_per_eV_per_atom": 0.47, "mean_states_per_eV_per_atom_in_ranges_from_the_fermi_level": {"−1.5 to 0 eV": 0.59, "−0.3 to 0 eV": 0.72, "0 to 0.3 eV": 0.24, "0 to 1.5 eV": 0.79}, "shares_at_the_fermi_level_percent": {"Ti 3d": 72, "Pd 4d": 8, "Zn 3d": 2, "the rest": 19}, "states_at_the_fermi_level_per_eV_per_atom_of_its_element": {"Ti 3d": 1.35, "Pd 4d": 0.14, "Zn 3d": 0.014}}, "ground_state": {"method": "r²SCAN", "program": "our DFT code", "energy_above_hull_meV_per_atom": 36, "magnetic_order": "none"}, "notes_on_the_results": {"notes": ["Within 1.5 eV of the Fermi level the density of states, per eV and atom and averaged over about 0.1 eV, is highest (2.15) at +1.35 eV. Within 1.5 eV of the Fermi level it is lowest (0.17) at +0.25 eV.", "The remaining notes are on the crystal's structure and ground state.", "Learned potentials relaxed some other structures of this formula and put them higher, and DFT didn't calculate them, so one may still be lower."]}, "run_times": {"this_property": ["Our DFT code, r²SCAN single point with density of states (4 atoms, 10×10×10 k-mesh, 19×19×19 k-mesh for the density of states): 18 s on 4 vCPUs (AMD EPYC)."]}}